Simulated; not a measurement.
{"formula": "C16H11Cl4CsO6", "space_group": "P-1", "property": "Seebeck coefficient against doping and temperature", "of": {"carriers": "holes"}, "method": {"name": "Boltzmann equation at a constant relaxation time, on r²SCAN's bands with spin–orbit coupling and without rVV10", "program": "The DFT code and BoltzTraP2 26.3.1", "known_error": "In our only tests with gaps over 1 eV in r²SCAN, on three oxides and TiCoSb, whose gaps reach 2.2 eV, it fell short of all 14 measured coefficients, typically by a third. Our checks add no k-points between the lines that a note describes, so a value can occasionally be off by several times what they show, above all where many bands cross near an edge, as in a supercell."}, "notes": ["Each mass is that of one parabolic band with as many holes and the same conductivity or Seebeck coefficient.", "While one sign of carrier conducts, the coefficient depends on how the relaxation time changes with energy, and not on its length. The second set of values has scattering in proportion to the density of states, which in doped crystals missed measurements by more, nearly always falling short, and sometimes had the wrong sign.", "The highest power factor is sought among the dopings of 10¹⁷ to 10²¹ per cm³ that give the coefficient the carriers' own sign, and leave the Fermi level within 0.5 eV of the gap.", "Doping only moves the Fermi level in the static crystal's bands, which is crude at 10²¹ per cm³. Phonon drag and polarons are left out, and whether the crystal can be so doped or so heated isn't calculated.", "The remaining notes are on the crystal's structure and ground state.", "The gap in r²SCAN+rVV10 is typically 20 to 30% too narrow, by our tests."], "caution": "Some of these results are doubtful; see the notes after them.", "structure": {"cell": {"a": 4.842, "b": 7.16, "c": 14.808, "alpha": 99.39, "beta": 94.04, "gamma": 106.13}, "sites": [["Cs", "1a", 0, 0, 0], ["H", "1c", 0, 0.5, 0], ["H", "2i", 0.1421, 0.5597, 0.7381], ["H", "2i", 0.2235, 0.4516, 0.3877], ["H", "2i", 0.3248, 0.5451, 0.8827], ["H", "2i", 0.341, 0.9442, 0.6223], ["H", "2i", 0.5002, 0.5419, 0.2099], ["C", "2i", 0.0305, 0.5763, 0.2867], ["C", "2i", 0.0449, 0.7432, 0.2478], ["C", "2i", 0.2371, 0.5813, 0.3578], ["C", "2i", 0.275, 0.9151, 0.2823], ["C", "2i", 0.3941, 0.6231, 0.0831], ["C", "2i", 0.3907, 0.4186, 0.8495], ["C", "2i", 0.4625, 0.7529, 0.3899], ["C", "2i", 0.4844, 0.9211, 0.3522], ["O", "2i", 0.1469, 0.2485, 0.8211], ["O", "2i", 0.1718, 0.4692, 0.0548], ["O", "2i", 0.4323, 0.7841, 0.0596], ["Cl", "2i", 0.2935, 0.1279, 0.2387], ["Cl", "2i", 0.2793, 0.2395, 0.5212]], "relaxed_in": "r²SCAN+rVV10", "starting_structure": "a measured one from the Crystallography Open Database"}, "values": {"net_doping_per_cm3": [1e+18, 1e+19, 1e+20, 1e+21], "seebeck_coefficient_microvolt_per_K": {"300 K": [724, 525, 326, 120], "600 K": [750, 552, 353, 145], "900 K": [760, 561, 362, 154]}, "seebeck_coefficient_with_scattering_by_density_of_states_microvolt_per_K": {"300 K": [739, 541, 342, 136], "600 K": [761, 562, 363, 153], "900 K": [766, 568, 368, 159]}, "seebeck_coefficient_by_axis_microvolt_per_K": {"best conducting": {"300 K": [725, 527, 327, 121], "600 K": [751, 552, 353, 145], "900 K": [760, 561, 362, 153]}, "second": {"300 K": [711, 513, 312, 96], "600 K": [743, 545, 346, 142], "900 K": [766, 567, 368, 166]}, "third": {"300 K": [665, 466, 267, null], "600 K": [null, null, null, null], "900 K": [null, null, null, null]}}, "conductivity_over_relaxation_time_1e18_per_ohm_m_s": {"300 K": [0.0047, 0.047, 0.47, 4.4], "600 K": [0.0039, 0.039, 0.38, 3.5], "900 K": [0.0031, 0.031, 0.3, 2.7]}, "conductivity_over_relaxation_time_by_axis_1e18_per_ohm_m_s": {"best conducting": {"300 K": [0.013, 0.13, 1.3, 13], "600 K": [0.011, 0.11, 1.1, 10], "900 K": [0.0088, 0.088, 0.87, 7.8]}, "second": {"300 K": [0.00058, 0.0058, 0.057, 0.49], "600 K": [0.00042, 0.0042, 0.042, 0.36], "900 K": [0.00034, 0.0034, 0.033, 0.3]}, "third": {"300 K": [0.00023, 0.0023, 0.022, null], "600 K": [null, null, null, null], "900 K": [null, null, null, null]}}, "fermi_level_below_the_valence_band_top_eV": {"300 K": [-0.17, -0.11, -0.05, 0.03], "600 K": [-0.38, -0.26, -0.14, 0.0], "900 K": [-0.59, -0.41, -0.23, -0.04]}, "conductivity_mass_in_electron_masses": {"300 K": [5.9, 5.9, 6.0, 6.4], "600 K": [7.3, 7.3, 7.4, 8.1], "900 K": [9.2, 9.2, 9.3, 10]}, "seebeck_mass_in_electron_masses": {"300 K": [6.0, 5.9, 5.8, 4.5], "600 K": [3.7, 3.7, 3.6, 2.9], "900 K": [2.6, 2.6, 2.6, 2.1]}, "highest_power_factor_over_relaxation_time_1e10_W_per_m_K2_s": {"300 K": 7.7, "600 K": 8.2, "900 K": 7.0}, "doping_at_that_power_factor_per_cm3": {"300 K": 5e+20, "600 K": 6e+20, "900 K": 6e+20}, "seebeck_coefficient_at_that_power_factor_microvolt_per_K": {"300 K": 187, "600 K": 196, "900 K": 201}, "gap_of_these_bands_eV": 3.71}, "ground_state": {"method": "r²SCAN+rVV10", "program": "dft", "energy_above_hull_meV_per_atom": 271, "magnetic_order": "none"}, "notes_on_the_results": {"notes": ["The holes are so heavy that they may hop rather than move in bands, which the calculation assumes.", "The bands have a gap of 3.71 eV, against a gap of 3.71 eV without spin–orbit coupling.", "The sums count the calculated bands' states within 1.2 eV of the band edges, with BoltzTraP2's limit on the Fermi function's argument (fd._FD_XMAX) set to 60. For the second set, our script finds the mean squared velocity at each energy in bins of 0.005 meV, on up to eight randomly shifted k-meshes.", "BoltzTraP2 interpolated the bands from 436 k-points that symmetry leaves distinct, and misses further points near the edges by about 1 meV. The crystal's lattice planes lie up to 14.5 Å apart, so each k-point near a band edge was put on a line of 16 across the zone, at right angles to those planes. As a check, the sums were repeated with lines of half as many, and with a Fourier series that is smoother from one line to the next, each time with other random shifts. That changes the given tables of Seebeck coefficients and conductivities by 5% or less, with a coefficient's size taken as at least 86 μV/K and at most 500. Any that it changes by over 5%, or doesn't give, is null, as is an axis's coefficient wherever its conductivity is. So is any mass or power factor that rests on one, or itself changes by over 10%, or whose best doping isn't settled.", "The values without an axis are for grains of all orientations side by side. In so low a symmetry the axes are the conductivity's principal ones, which are found anew at each doping and temperature. It can conduct under 5% as well along the second and along the third as it does at best, so the coefficient there is of little use."]}, "run_times": {"this_property": ["r²SCAN single point, 2 runs (38 atoms): 12 s (24 k-points) and 16 s (96 k-points) on 16 vCPUs (AMD EPYC).", "r²SCAN single point with band energies, 2 runs (38 atoms, 24 k-points): 14 s (bands at 52 k-points) and 19 s (bands at 102 k-points) on 16 vCPUs (AMD EPYC).", "r²SCAN+SOC single point with band energies, 2 runs (38 atoms, 24 k-points): 53 s (bands at 50 k-points) and 76 s (bands at 47 k-points) on 16 vCPUs (Intel Xeon).", "r²SCAN+SOC single point with band energies, 2 runs (38 atoms, 24 k-points): 4.1 min (bands at 192 k-points) and 4.2 min (bands at 193 k-points) on 16 vCPUs (Intel Xeon).", "BoltzTraP2, band interpolation and Boltzmann transport, 3 runs (38 atoms, 12 bands): from 11 s (220 irreducible k-points) to 28 s (436 irreducible k-points) on 4 vCPUs (AMD EPYC), summing to 63 s.", "Together these used 3.1 vCPU-hours."]}}